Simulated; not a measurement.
{"formula": "SrPdCd2", "space_group": "Cmcm", "property": "relaxed structure and formation energy", "method": {"name": "r²SCAN", "program": "dft", "known_error": "On alloys and other crystals with few anions or none in our tests, it missed measured formation enthalpies by 0.05 eV per atom and volumes by 1.5% on average. Its competing phases and elements may have used one too. Put on one zero, their energies agreed within 0.13 meV per atom in nine of ten, but about one magnetic run in fifty ended in another state."}, "notes": ["A learned potential took the relaxation's first steps, and DFT finished it. No distortion of lower symmetry was looked for, except any that an order of spins or orbitals brings, so the crystal may be unstable against one.", "The hull is built from a list of measured and predicted phases of these elements, in the same method. Most of those were relaxed by a learned potential and then loosely by DFT, which in a few left the potential's cell as it was.", "In our tests the cohesive energies of 22 transition metals missed by 0.4 eV per atom on average, and a compound carries its elements' errors in proportion.", "The states at the Fermi level are averaged over about 0.1 eV."], "caution": "Some of these results are doubtful; see the notes after them.", "values": {"formation_energy_eV_per_atom": -0.519, "energy_above_hull_meV_per_atom": 0, "cohesive_energy_eV_per_atom": 2.53, "band_gap_eV": 0.0, "states_at_fermi_level_per_eV_per_atom": 0.55, "unenhanced_sommerfeld_coefficient_mJ_per_K2_per_mol_of_atoms": 1.3, "density_g_per_cm3": 7.23, "volume_Å3_per_atom": 24.06, "magnetic_order": "none", "dimensions_of_bonding": 3, "is_polar": false, "nearest_neighbours_Å": {"Pd–Cd": 2.83, "Sr–Pd": 3.03}, "neighbours": {"Sr": "3 Pd (1 at 3.03 and 2 at 3.20 Å) and 10 Cd (2 at 3.45, 4 at 3.47 and 4 at 3.54 Å)", "Pd": "6 Cd at 2.83 Å and 3 Sr (1 at 3.03 and 2 at 3.20 Å)", "Cd": "3 Pd at 2.83 Å, 4 Cd (1 at 3.14, 2 at 3.21 and 1 at 3.33 Å) and 5 Sr (1 at 3.45, 2 at 3.47 and 2 at 3.54 Å)"}, "lowest_mixture_of_other_formulas": [{"formula": "SrPd2Cd3", "space_group": "P6/mmm", "share_of_atoms": 0.5, "formation_energy_eV_per_atom": -0.528, "structure_is_from": "our own calculations"}, {"formula": "SrCd2", "space_group": "Imma", "share_of_atoms": 0.25, "formation_energy_eV_per_atom": -0.38, "structure_is_from": "the Materials Project"}, {"formula": "SrPdCd", "space_group": "Pnma", "share_of_atoms": 0.25, "formation_energy_eV_per_atom": -0.59, "structure_is_by_analogy": true}], "energy_above_that_mixture_meV_per_atom": -12}, "structure": {"cell": {"a": 4.451, "b": 10.663, "c": 8.113}, "sites": [["Sr", "4c", 0, 0.062, 0.25], ["Pd", "4c", 0, 0.7776, 0.25], ["Cd", "8f", 0, 0.3499, 0.0562]], "relaxed_in": "r²SCAN", "before_relaxation": {"source": "a calculated one from the Materials Project", "space_group": "Cmcm", "cell": {"a": 4.423, "b": 10.732, "c": 8.165}, "sites": [["Sr", "4c", 0, 0.0623, 0.25], ["Pd", "4c", 0, 0.7779, 0.25], ["Cd", "8f", 0, 0.3504, 0.0555]]}}, "notes_on_the_results": {"notes": ["The formation energy is relative to fcc Sr (ferromagnetic in r²SCAN, unlike the real metal; the moments lower it by about 8 meV per atom), fcc Pd (ferromagnetic in r²SCAN, unlike the real metal; the moments lower it by about 10 meV per atom) and hcp Cd.", "Learned potentials relaxed some other structures of this formula and put them higher, and DFT didn't calculate them, so one may still be lower. The nearest is in space group Pnma, and is estimated to lie about 5 meV per atom higher.", "The relaxed crystal is itself among the listed phases, one from the Materials Project, and the Materials Project or the COD lists a sample in its space group.", "No lower state came from starting with parallel spins."]}, "run_times": {"relaxation_and_ground_state": ["r²SCAN single point, 5 runs (8 atoms): from 10 s (75 k-points, spin-polarised) to 23 s (480 k-points) on 4 vCPUs (AMD EPYC), summing to 84 s.", "r²SCAN relaxation (8 atoms, 240 k-points, 4 steps): 9 s on 16 vCPUs (AMD EPYC).", "r²SCAN single point with band energies (8 atoms, 240 k-points, bands at 193 k-points): 16 s on 16 vCPUs (AMD EPYC).", "Together these used 12 vCPU-minutes."]}}